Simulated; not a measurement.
{"formula": "Sc6RhSb2", "space_group": "P-62m", "property": "relaxed structure and formation energy", "method": {"name": "r²SCAN", "program": "dft", "known_error": "On compounds other than oxides and halides in our tests, it missed measured formation enthalpies by 0.06 eV per atom and volumes by 1.6% on average. Its competing phases and elements may have used any of our builds. Put on one zero, their energies agreed within 0.13 meV per atom in nine of ten, but about one magnetic run in fifty ended in another state."}, "notes": ["A learned potential took the relaxation's first steps, and DFT finished it. No distortion of lower symmetry was looked for, except any that an order of spins or orbitals brings, so the crystal may be unstable against one.", "The values with spin–orbit coupling rest on a further run, with no atom moved and the spins started along c. All the others leave it out.", "The hull is built from a list of measured and predicted phases of these elements, in the same method. Most of those were relaxed by a learned potential and then loosely by DFT, which in a few left the potential's cell as it was.", "In our tests the cohesive energies of 22 transition metals missed by 0.4 eV per atom on average, and a compound carries its elements' errors in proportion.", "The states at the Fermi level are averaged over about 0.1 eV.", "A label such as Sc1 counts that element's sites, in the structure's order.", "The formation energy is relative to hcp Sc (ferromagnetic in r²SCAN, unlike the real metal; the moments lower that metal by about 40 meV per Sc atom), fcc Rh and rhombohedral Sb.", "Our list of phases has no other structure of this formula, so none was compared."], "caution": "Some of these results are doubtful; see the notes after them.", "values": {"formation_energy_eV_per_atom": -0.832, "energy_above_hull_meV_per_atom": 13, "cohesive_energy_eV_per_atom": 4.69, "band_gap_eV": 0.0, "states_at_fermi_level_per_eV_per_atom": 0.57, "unenhanced_sommerfeld_coefficient_mJ_per_K2_per_mol_of_atoms": 1.33, "density_g_per_cm3": 5.09, "volume_Å3_per_atom": 22.36, "magnetic_order": "ferromagnetic", "kind_of_order_is_decided_in_this_method": true, "net_moment_μB_per_formula_unit": 3.4, "formation_energy_with_spin_orbit_eV_per_atom": -0.83, "band_gap_with_spin_orbit_eV": 0.0, "states_at_fermi_level_with_spin_orbit_per_eV_per_atom": 0.57, "dimensions_of_bonding": 3, "is_polar": false, "nearest_neighbours_Å": {"Sc–Rh": 2.69, "Sc–Sb": 3.0}, "neighbours": {"Sc1": "1 Rh at 3.06 Å, 4 Sb at 3.07 Å and 6 Sc (4 at 3.31 and 2 at 3.41 Å)", "Sc2": "2 Rh at 2.69 Å (93° apart), 2 Sb at 3.00 Å and 8 Sc (2 at 3.20, 4 at 3.31 and 2 at 3.41 Å)", "Rh": "9 Sc (6 at 2.69 and 3 at 3.06 Å) [tricapped trigonal prism]", "Sb": "9 Sc (3 at 3.00 and 6 at 3.07 Å)"}, "shortest_distances_of_other_pairs_Å": {"Rh–Rh": 3.91, "Sb–Sb": 3.91}, "lowest_mixture_of_other_formulas": [{"formula": "Sc2Sb", "space_group": "P4/nmm", "share_of_atoms": 0.667, "formation_energy_eV_per_atom": -0.899, "structure_is_from": "the Materials Project"}, {"formula": "Sc11Rh4", "space_group": "Fm-3m", "share_of_atoms": 0.238, "formation_energy_eV_per_atom": -0.601, "structure_is_by_analogy": true}, {"formula": "ScRh", "space_group": "Pm-3m", "share_of_atoms": 0.095, "formation_energy_eV_per_atom": -1.075, "structure_is_from": "the Materials Project"}], "energy_above_that_mixture_meV_per_atom": 13}, "structure": {"cell": {"a": 7.707, "c": 3.911}, "sites": [["Sc", "3f", 0.3971, 0, 0], ["Sc", "3g", 0.7603, 0, 0.5], ["Rh", "1a", 0, 0, 0], ["Sb", "2d", "1/3", "2/3", 0.5]], "relaxed_in": "r²SCAN", "before_relaxation": {"source": "a calculated one from the Alexandria database", "space_group": "P-62m", "cell": {"a": 7.731, "c": 3.891}, "sites": [["Sc", "3f", 0.3935, 0, 0], ["Sc", "3g", 0.7587, 0, 0.5], ["Rh", "1a", 0, 0, 0], ["Sb", "2d", "1/3", "2/3", 0.5]]}}, "notes_on_the_results": {"notes": ["The relaxed crystal is itself among the listed phases, one from Alexandria.", "DFT often gives a metal weak moments that the real one lacks, so this one's may not be real."]}, "run_times": {"relaxation_and_ground_state": ["The learned potential PET-MAD, first guess at the structure, which DFT may not use (9 atoms): 12 s on 4 vCPUs (AMD EPYC).", "r²SCAN single point, 9 runs (9 atoms): from 13 s (250 k-points, light settings) to 56 s (250 k-points, spin-polarised, light settings) on 4 vCPUs (AMD EPYC), summing to 5.2 min.", "r²SCAN single point (9 atoms, 637 k-points, spin-polarised): 21 s on 16 vCPUs (AMD EPYC).", "r²SCAN relaxation (9 atoms, 250 k-points, spin-polarised, 5 steps): 23 s on 16 vCPUs (AMD EPYC).", "r²SCAN relaxation (9 atoms, 250 k-points, 5 steps): 24 s on 4 vCPUs (AMD EPYC).", "r²SCAN single point with band energies (9 atoms, 637 k-points, bands at 128 k-points, spin-polarised): 29 s on 16 vCPUs (AMD EPYC).", "r²SCAN single point with density of states (9 atoms, 128 k-points, 1,024-point k-mesh for the density of states, spin-polarised): 19 s on 16 vCPUs (AMD EPYC).", "r²SCAN+SOC single point with density of states (9 atoms, 128 k-points, 1,024-point k-mesh for the density of states): 51 s on 16 vCPUs (AMD EPYC).", "Together these used 61 vCPU-minutes."]}}